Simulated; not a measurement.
{"formula": "ZnMnSnO4", "space_group": "P4_122", "property": "magnetic ordering temperature, exchange couplings and magnons", "method": {"name": "r²SCAN linear response, with a classical Monte Carlo", "program": "The DFT code and UppASD 6.0.2"}, "notes": ["The spins are turned slightly, with all the electrons free to relax, and the energy is mapped on E = −Σ J e·e over pairs of unit vectors, so a positive J favours parallel spins.", "The magnons are from linear spin-wave theory without anisotropy.", "The response leaves out the U with which the crystal was relaxed.", "The Curie–Weiss temperature is much rougher than an ordering temperature, and can have the wrong sign where couplings compete.", "A coupling's neighbours are the number of such pairs that an atom of its first site has, on average.", "With the same couplings, quantum spins S would have mean-field and Curie–Weiss temperatures (S + 1)/S times as large as these classical ones.", "The values leave out spin–orbit coupling.", "The remaining notes are on the crystal's structure and ground state.", "In our tests on oxides of divalent Mn or Ni, the gap in r²SCAN with a U was mostly too narrow, by up to 1.8 eV.", "r²SCAN+U can choose the wrong magnetic order, or give one to a crystal that really has none."], "caution": "Some of these results are doubtful; see the notes after them.", "structure": {"cell": {"a": 6.223, "c": 8.7}, "sites": [["Zn", "4c", 0.2573, 0.2573, 0.375], ["Mn", "4a", 0, 0.2263, 0], ["Sn", "4b", 0.5, 0.2362, 0], ["O", "8d", 0.0098, 0.2628, 0.7494], ["O", "8d", 0.262, 0.4779, 0.9884]], "relaxed_in": "r²SCAN+U (U = 1.7 eV on Mn)", "starting_structure": "a calculated one from the Open Quantum Materials Database"}, "values": {"neel_temperature_K": 62, "mean_field_temperature_K": 196, "curie_weiss_temperature_K": -195, "model_keeps_the_order": true, "magnon_bandwidth_meV": 20, "fastest_magnon_speed_km_per_s": 6.6, "slowest_magnon_speed_km_per_s": 3.3, "mean_spins_with_what_they_induce_μB": {"Mn": 4.97}, "chief_couplings": [{"pair": "Mn–Mn", "distance_Å": 2.95, "neighbours": 2, "spins": "opposed", "J_meV": -23.7}, {"pair": "Mn–Mn", "distance_Å": 5.52, "neighbours": 2, "spins": "opposed", "J_meV": 0.11}, {"pair": "Mn–Mn", "distance_Å": 6.22, "neighbours": 2, "spins": "opposed", "J_meV": -1.1}, {"pair": "Mn–Mn", "distance_Å": 6.22, "neighbours": 2, "spins": "opposed", "J_meV": -0.4}]}, "ground_state": {"method": "r²SCAN+U", "program": "dft", "energy_above_hull_meV_per_atom": 11, "magnetic_order": "antiferromagnetic"}, "notes_on_the_results": {"notes": ["In this calculation it is an insulator, with a gap of 0.41 eV. That is judged on a k-mesh, between whose points so narrow a gap may close.", "All of one atom's couplings add up to: Mn +50.6 meV. In such a sum each counts as positive where it favours this order. The model fades them out between 7 and 14 Å, and each sum is of the faded ones, though the chief couplings are given whole. In the model, parallel spins lie 51 meV per spin above this order, with the structure held.", "In the model this order is stable against every small turn, so no spiral, canting or other order lies lower.", "The response is on a k-mesh of 54 points, with a smearing of 0.05 eV.", "For Cr, Mn, Fe and Ni, r²SCAN's couplings are usually too strong (judging by Alaei et al., arXiv:2504.15764). Classical spins order too low, which partly hides that in the temperature.", "The remaining notes are on the crystal's structure and ground state.", "The crystal lies 11 meV per atom above another structure of this formula, one from OQMD in space group P4_122 too but with its atoms arranged differently."]}, "run_times": {"this_property": ["r²SCAN single point (56 atoms, 3×3×3 k-mesh, spin-polarised, light settings): 15 s on 16 vCPUs (AMD EPYC).", "r²SCAN single point with exchange couplings (56 atoms, 54 k-points, spin-polarised): 6.6 min on 16 vCPUs (Intel Xeon).", "UppASD, classical Heisenberg Monte Carlo temperature scan with the model's ground state and spin waves (8 spins and 568 couplings per cell, supercells of some thousands of spins): 1.8 min on 2 vCPUs (AMD EPYC).", "Together these used 1.9 vCPU-hours."]}}